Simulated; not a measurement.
{"step": "HCOOH* → HCO* + OH*", "covered_by": "C2H5*, 8 in the cell, or 5.9 a nm²", "face": "Ru(10-15)", "about": "Part of a network of reactions for the thermal atomic layer deposition of Ru on itself. The slab was cut from the crystal at rev-vdW-DF2's lattice (a = 2.711, c = 4.276 Å), and is 7.2 Å thick, with its lowest 50% of atoms held. It has narrow (0001) terraces, between steps of both close-packed sorts. In rev-vdW-DF2's tests of this slab with Cl, CO and an adatom, a finer k-mesh than the energies' moved an energy of adsorption by up to 0.01 eV (0.6%), a wider cell (where the site was the same) by 0.01 eV (0.6%), and more held layers by 0.13 eV (7.0%), where the percentages are of those energies' mean size.", "method": "Plane-wave PAW DFT in our DFT code. rev-vdW-DF2 made the structures and vibrations, from starts that learned potentials proposed, and r²SCAN+rVV10, optB88-vdW and RPBE are single points on those structures. optB88-vdW is close kin to rev-vdW-DF2, so their agreement shows little. RPBE has no dispersion, so it binds large fragments too weakly, to the slab and to each other. A star marks what is adsorbed. Energies are electronic, with no zero-point energy unless they say so. PET-MAD ran with D3 dispersion. The slab is Ru80, with its lowest 40 atoms held, in a cell of 1.35 nm² by 25 Å, with a dipole correction. Its k-mesh is 2×2 shifted for structures and 3×3 for energies, which are extrapolated from a Gaussian smearing of 0.2 eV. Each energy had a search for lower electronic states. rev-vdW-DF2's also tested for a magnet, and the other methods have spin only where it found one. In a bond or a structure the slab's atoms are marked (s) and the layer's (l), and z is from the slab's highest atom under the layer alone. Atoms count as bonded within 1.22 times the sum of their covalent radii plus 0.1 Å, and hollows of different stacking aren't told apart. Wavenumbers are with the slab held still, so by the reduced mass the stretch of a bond to one of its atoms is too low, by up to about half where that atom is much the lighter. The layer is held still too, so the stretch of a heavy atom's bond to one of its light atoms can be several times too low. The layer's copies are spectators, and whatever the equation names is added to them. Every structure has that same count, which stay whole on the slab but are arranged anew, and its energy is taken against the layer alone, as its own search arranged it, which needn't be the lowest way. What is added can squeeze the spectators into the rest of a small cell, which can cost more than on a wide face at this coverage. Only a metal atom that is added, bare or in a complex, may bond to spectators, and not if one of its ligands is their like. Any other bond to one counts as another species, and so as another step. Whether such a layer would form, or last at a process's temperature, isn't tested here. Each reactant and product is at its lowest found, in a cell of its own with the whole layer.", "the_layer_alone_in_rev-vdW-DF2": {"copies_by_their_bonds": {"C to 2 Ru; H to 1 Ru": 3, "C to 1 Ru": 2, "C to 3 Ru; H to 1 Ru (×2)": 1, "C to 2 Ru": 1, "C to 3 Ru": 1}}, "search": "The learned potential PET-MAD began 18 scans and 40 guesses with the bonds half made, tried tops in 96 further arrangements of the spectators, and refined the lowest. DFT tried 3 of its lowest paths, and a lower one may exist. Moves between sites, of the spectators too, are taken to be faster than the step.", "known_errors": ["Against 15 barriers of small molecules on Ru, Rh, Ir and NiAl, derived from measurements (three are those of functionals that match molecular beams, one of them RPBE), the mean absolute error was 0.41 eV (46% of the mean size) in rev-vdW-DF2, 0.50 (55%) in r²SCAN+rVV10, 0.35 (39%) in optB88-vdW and 0.16 (18%) in RPBE. On average rev-vdW-DF2 put the 7 from the gas 0.56 eV (77%) too low, the 5 splittings on the surface 0.29 eV (31%) too low and the 3 recombinations 0.28 eV (22%) too high. In rev-vdW-DF2, 29 differences between them of over 0.2 eV (0.87 on average) were 58% off, and 86% had the right sign. So rev-vdW-DF2 missed our pass mark (0.2 eV and 25%, with differences under 50% off and 85% right in sign). RPBE met it. Trends between faces are barely tested. No measured case had a halogen, a precursor or a large ligand, or was on Mo or a silicide.", "That check is of clean faces. Among spectators only two values were checked, water's binding among O on Ru and CO's barrier to burning among O on Rh (with 0.44 of a layer, against the measured 0.5), and the mean absolute error was 0.18 eV (20% of the mean size) in rev-vdW-DF2, 0.33 (37%) in r²SCAN+rVV10, 0.18 (21%) in optB88-vdW and 0.27 (30%) in RPBE. These are too few for a pass.", "A lower arrangement may exist. A fragment that is no step's reactant has seldom had such a start.", "Of 161 random states and tops on covered faces, a search twice as long from another seed found one lower by over 0.1 eV for 29 (18%), by 1.12 eV at most, and only a higher one for 25. It found one for 1 of the 2 that had none.", "In 14 random cases with no spin in the narrower cells, VASP's r²SCAN+rVV10 gave the saddles' heights over their two ends within 0.008 eV of this program's on average (1.0% of their mean size), and 0.04 eV at worst."], "outcome": "The top is a saddle that was converged on DFT's forces, with a negative curvature along its mode. DFT relaxations from its two sides gave the structures before and after it. Those could stop at 0.05 eV/Å, so either may be a shelf and no true minimum.", "top_above_the_reactants_eV": {"covered": {"rev-vdW-DF2": 0.69, "r²SCAN+rVV10": 0.68, "optB88-vdW": 0.55, "RPBE": 0.9, "range": "0.35 eV, 50% of their mean size (0.14 eV without RPBE)"}, "clean": {"rev-vdW-DF2": 0.44, "r²SCAN+rVV10": 0.48, "optB88-vdW": 0.39, "RPBE": 0.43}}, "top_above_the_free_molecule_eV": {"covered": {"rev-vdW-DF2": 0.22, "r²SCAN+rVV10": -0.01, "optB88-vdW": 0.07, "RPBE": 1.77, "range": "1.78 eV, 344% of their mean size (0.23 eV without RPBE)", "signs": "too near zero to tell"}, "clean": {"rev-vdW-DF2": -0.87, "r²SCAN+rVV10": -1.12, "optB88-vdW": -0.9, "RPBE": -0.1}}, "top_above_the_products_eV": {"covered": {"rev-vdW-DF2": 1.39, "r²SCAN+rVV10": 1.5, "optB88-vdW": 1.32, "RPBE": 1.34, "range": "0.18 eV, 13% of their mean size (0.18 eV without RPBE)"}, "clean": {"rev-vdW-DF2": 1.48, "r²SCAN+rVV10": 1.64, "optB88-vdW": 1.36, "RPBE": 1.17}}, "reaction_energy_eV": {"covered": {"rev-vdW-DF2": -0.69, "r²SCAN+rVV10": -0.82, "optB88-vdW": -0.77, "RPBE": -0.45, "range": "0.37 eV, 54% of their mean size (0.13 eV without RPBE)", "signs": "agree"}, "clean": {"rev-vdW-DF2": -1.05, "r²SCAN+rVV10": -1.16, "optB88-vdW": -0.97, "RPBE": -0.74}}, "rise_of_the_top_from_the_clean_face_eV": {"rev-vdW-DF2": 1.09, "r²SCAN+rVV10": 1.11, "optB88-vdW": 0.97, "RPBE": 1.87, "range": "0.90 eV, 71% of their mean size (0.14 eV without RPBE)", "signs": "agree"}, "rates": {"about": "By transition-state theory, at kT/h over the highest in free energy of the top and the two sides, with no tunnelling, diffusion or count of equivalent paths. Where two fragments meet, a constant is per site, and is to be multiplied by both coverages. The adsorbate's atoms vibrate harmonically on a rigid slab, with imaginary modes and those under 50 cm⁻¹ raised to that, which understates the entropy of what is loosely bound. They leave out the layer's own vibrations and the entropy of its arrangements.", "°C": [200, 300, 400], "forward": {"rev-vdW-DF2_zero_point_change_to_the_top_eV": -0.03, "rev-vdW-DF2_prefactor_over_the_top_at_300_°C_per_s": "6.1e+11", "log10_rate_constant_per_s": {"rev-vdW-DF2": [4.8, 6.0, 6.9], "r²SCAN+rVV10": [4.9, 6.2, 7.0], "optB88-vdW": [6.3, 7.3, 7.9], "RPBE": [2.6, 4.2, 5.3], "range": [3.7, 3.1, 2.6], "range_without_RPBE": [1.5, 1.3, 1.0]}}, "backward": {"rev-vdW-DF2_zero_point_change_to_the_top_eV": 0.06, "rev-vdW-DF2_prefactor_over_the_top_at_300_°C_per_s": "8.0e+12", "log10_rate_constant_per_s": {"rev-vdW-DF2": [-2.6, 0.2, 2.1], "r²SCAN+rVV10": [-3.8, -0.8, 1.2], "optB88-vdW": [-1.9, 0.7, 2.5], "RPBE": [-2.1, 0.5, 2.4], "range": [1.9, 1.5, 1.3], "range_without_RPBE": [1.9, 1.5, 1.3]}}, "from_the_gas": {"about": "Of an ideal gas that is trapped at every collision, and then either leaves or takes this step, on 15 sites a nm². It assumes a free way to where the path begins, which may be a ready hole in the layer, so the real chance may be orders of magnitude lower.", "collisions_per_site_and_s_at_10_Pa": [12000.0, 11000.0, 10000.0], "log10_chance_per_collision_if_the_way_in_is_free": {"rev-vdW-DF2": [-7.5, -7.0, -6.6], "r²SCAN+rVV10": [-5.0, -5.0, -4.9], "optB88-vdW": [-5.9, -5.7, -5.5], "RPBE": [-24.0, -20.6, -18.2], "range": [19.0, 15.6, 13.3], "range_without_RPBE": [2.5, 2.0, 1.7]}}}, "in_rev-vdW-DF2": {"apart": {"HCOOH*": "O to 1 Ru", "HCO*": "C to 3 Ru; H to 1 Ru; O to 2 Ru", "OH*": "O to 2 Ru"}, "along_the_path": {"before": {"eV_against_the_top_on_the_structures_mesh": 0.0, "parting_C2–O4_Å": 1.54, "bonded": "O to 1 Ru (×2); C to 1 Ru"}, "top": {"eV_against_the_top_on_the_structures_mesh": 0.0, "parting_C2–O4_Å": 1.61, "bonded": "O to 1 Ru (×2); C to 1 Ru"}, "after": {"eV_against_the_top_on_the_structures_mesh": -0.8, "parting_C2–O4_Å": 2.83, "bonded": "O to 1 Ru; C to 1 Ru; O to 2 Ru"}}, "at_the_top": {"bonds_to_the_slab_Å": {"O1–Ru(s)": [2.13], "C2–Ru(s)": [2.1], "O4–Ru(s)": [2.25]}, "own_bonds_Å": {"O1–C2": 1.32, "C2–H3": 1.1, "C2–O4": 1.61, "O4–H5": 0.98}, "bader_charge_e": -0.75, "bader_charges_e": {"O1": -1.09, "C2": 0.75, "H3": 0.04, "O4": -0.98, "H5": 0.53}, "work_function_eV": {"the_layer_alone": 3.86, "with_it": 3.8}, "wavenumbers_cm-1": "74i 166 219 245 357 380 505 544 598 941 1087 1149 1230 2918 3441", "to_the_nearest_spectators_Å": ["H5–H(l) 1.93", "H3–H(l) 2.15", "O1–H(l) 2.33"], "structure_Å": "O1 0.00 0.00 1.06; C2 0.00 -1.32 1.00; H3 0.74 -1.82 1.65; O4 -1.40 -1.90 1.54; H5 -1.61 -1.52 2.43; Ru(s) -0.55 0.62 -0.90; Ru(s) -0.28 -2.01 -0.96; Ru(s) -2.62 -0.98 -0.11; H(l) -2.52 0.18 2.28; H(l) 2.88 -1.75 1.68; H(l) 1.54 1.75 1.21"}}, "notes": ["In RPBE the reactant lies above the free molecule at this structure, so barriers and rates from that state mean little there."], "doubts": ["The barrier to getting through the layer from the gas has no estimate here, and may be what limits this step.", "Some of these results are doubtful; see the notes after them."], "notes_on_the_results": {"doubts": ["In rev-vdW-DF2 1 of 5 starts of HCOOH* on the clean face didn't stay as they were. The lowest of those became COOH* + H*, 0.36 eV below the given state, which may be short-lived."]}, "run_times": ["a search for a fragment's layers with the learned potential PET-MAD (178 atoms): 8,970 s on 16 vCPUs (AMD EPYC).", "anneals by molecular dynamics, and relaxations with a learned potential, and not DFT (136 atoms): 132 s on one shared H100.", "relaxations with a learned potential, and not DFT (136 atoms): 3 s on one shared H100.", "rev-vdW-DF2 relaxation of a slab in our DFT code, 5 runs (136 atoms): 249 to 943 s each on 16 vCPUs (AMD EPYC, Intel Xeon).", "rev-vdW-DF2 single point on a slab in our DFT code, with a search for lower electronic states, 3 runs (136 to 141 atoms): 41 to 583 s each on 16 vCPUs (AMD EPYC, Intel Xeon).", "a search for a fragment's poses with the learned potential PET-MAD (85 atoms): 499 s on 16 vCPUs (AMD EPYC).", "a search for a step's saddles with the learned potential PET-MAD, 2 runs (85 to 141 atoms): 779 to 2,322 s each on 16 vCPUs (AMD EPYC).", "a search for a fragment's poses among spectators with the learned potential PET-MAD (141 atoms): 878 s on 16 vCPUs (AMD EPYC).", "rev-vdW-DF2 search for a saddle and its ends in our DFT code, with the learned potential PET-MAD choosing the steps (141 atoms): 2,079 s on 16 vCPUs (Intel Xeon).", "r²SCAN+rVV10 single point on a slab in our DFT code, with a search for lower electronic states, 2 runs (136 to 141 atoms): 219 to 255 s each on 16 vCPUs (AMD EPYC).", "optB88-vdW single point on a slab in our DFT code, with a search for lower electronic states, 2 runs (136 to 141 atoms): 66 to 117 s each on 16 vCPUs (AMD EPYC).", "RPBE single point on a slab in our DFT code, with a search for lower electronic states, 2 runs (136 to 141 atoms): 96 to 171 s each on 16 vCPUs (AMD EPYC, Intel Xeon).", "rev-vdW-DF2 force constants of an adsorbate by finite differences in our DFT code (141 atoms): 1,245 s on 16 vCPUs (Intel Xeon)."]}